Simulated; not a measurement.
{"formula": "WSe2", "space_group": "P6_3/mmc", "property": "the electronic and static permittivities, Born charges and optical vibrations at Γ", "method": {"name": "the dielectric response, starting from the crystal as relaxed in r²SCAN+D3", "program": "our DFT code", "run_in": "r²SCAN+D3", "as_run": ["Our DFT code calculated the response to a field and the vibrations at Γ by perturbation theory in r²SCAN+D3, for the relaxed crystal. The k-mesh may be coarse for the vibrations. It wasn't refined further, since a small error in their forces would change the static permittivity by under 4%."], "by_quantity": ["birefringence: r²SCAN+D3, of the electrons alone, at long wavelengths; in size", "refractive index: r²SCAN+D3, of the electrons alone, at long wavelengths"], "in_general": "Perturbation theory gives the electronic permittivity and, except in most magnets, the Born charges. Where it can't take the ground state's functional, another stands in. Harmonic vibrations give the ions' part. Against measurements, r²SCAN's electronic permittivity was typically 5% off (HSE06's 2%), at worst 31% high or 66% low, and the top frequency 3%. Across 120 crystals, r²SCAN's static permittivity was typically 4% off below 20, and 21% above. Our DFT code gives the electrons' response and force constants. A repeat uses VASP. Our own scripts take slopes where runs give only forces or Berry phases, impose symmetry and sum rules, find the modes, and apply Gonze and Lee's formulas."}, "caution": "Some of these results are doubtful; see the notes after them.", "structure": {"cell": {"a": 3.297, "c": 13.076}, "sites": [["W", "2c", "1/3", "2/3", 0.25], ["Se", "4f", "1/3", "2/3", 0.6227]], "relaxed_in": "r²SCAN+D3", "starting_structure": "a measured one from the Crystallography Open Database"}, "values": {"electronic_permittivity": 11.8, "static_permittivity": 11.9, "refractive_index": 3.436, "birefringence": 1.261, "lowest_optical_vibration_at_Γ_in_cm⁻¹": 22, "highest_vibration_at_Γ_without_the_longitudinal_shift_in_cm⁻¹": 311, "highest_vibration_at_Γ_with_the_longitudinal_shift_in_cm⁻¹": 311}, "notes_on_the_results": {"notes": ["Our DFT code calculated the response to a field and the vibrations at Γ by perturbation theory in r²SCAN+D3, for the relaxed crystal. The k-mesh may be coarse for the vibrations. It wasn't refined further, since a small error in their forces would change the static permittivity by under 4%.", "Electronic permittivity ε∞, with the ions held: 14.47 in the plane of a and b and 6.47 along c, with a mean of 11.80. Well below the gap and above the vibrations, the mean gives a refractive index of 3.436, and the birefringence is 1.261, with the lower index for a field along c.", "Born charges in e, as means over directions: W −0.93 (principal values −1.08, −1.08 and −0.61), Se +0.46.", "Static permittivity, with the ions free and the cell held: 14.7 in the plane of a and b and 6.50 along c, with a mean of 11.9. Of the 0.13 that the ions add to the mean, 0.12 comes from the vibration at 249 cm⁻¹ (kinetic energy 54% Se and 46% W) and 0.01 from that at 309 cm⁻¹ (54% Se and 46% W). The polar vibrations' mean frequency, weighted by what each adds and taken over inverse squares, is 253 cm⁻¹.", "Optical vibrations at Γ, without the longitudinal shift, in cm⁻¹: 22 (×2), 39, 175 (×2), 177 (×2), 249 (×2), 249* (×2), 252, 256, 309*, 311. Those marked * are infrared-active. The lowest one's kinetic energy is 54% W and 46% Se, and the highest one's 55% Se and 45% W. With the field that a long polar wave brings, the polar vibrations reach 310 cm⁻¹ at most, so the highest frequency is still the 311 of one that isn't polar."]}, "run_times": {"this_calculation": ["Our DFT code, r²SCAN+D3 DFPT Γ-point phonons, permittivity and Born charges with their ground state (6 atoms, 128 k-points, 128-point k-mesh for the density and further k-points of its own for the field's response): 36 s on 4 vCPUs (AMD EPYC)."]}}